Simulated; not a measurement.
{"formula": "MgP8N14", "space_group": "Cmcm", "property": "refractive index and optical absorption", "method": {"name": "r²SCAN by independent particles, moved to HSE06's gap, without excitons, local fields, phonons or spin–orbit coupling", "program": "dft", "known_error": "In our tests on 54 crystals with direct gaps over 1.2 eV, it missed the refractive index measured below the gap by 3% on average, while Abbe numbers were about a quarter too high, and absorption near the edge was often only half the measured."}, "notes": ["The remaining notes are on the crystal's structure and ground state.", "The gap in r²SCAN is typically 20 to 30% too narrow, by our tests."], "structure": {"cell": {"a": 8.415, "b": 5.039, "c": 23.232}, "sites": [["Mg", "4a", 0, 0, 0], ["P", "16h", 0.1676, 0.1616, 0.1865], ["P", "16h", 0.1716, 0.4746, 0.0803], ["N", "8f", 0, 0.0494, 0.1702], ["N", "8f", 0, 0.4027, 0.5646], ["N", "8g", 0.2158, 0.2065, 0.25], ["N", "16h", 0.1889, 0.1717, 0.0574], ["N", "16h", 0.2012, 0.4535, 0.1534]], "relaxed_in": "r²SCAN", "starting_structure": "a calculated one from the Open Quantum Materials Database"}, "values": {"refractive_index_at_long_wavelengths": 1.99, "electronic_permittivity": 3.95, "refractive_index_at_589_nm": 2.02, "refractive_index_at_589_nm_by_polarisation": {"along a": 2.02, "along b": 2.01, "along c": 2.02}, "birefringence_at_long_wavelengths": 0.007, "birefringence_at_589_nm": 0.009, "abbe_number": 48, "onset_of_direct_absorption_at_1_per_μm_eV": 6.06, "onset_above_band_gap_eV": 0.76, "onset_of_direct_absorption_at_10_per_μm_eV": 6.49, "direct_absorption_at_589_nm_per_μm": 0, "efficiency_of_an_ideal_solar_cell_0.5_μm_thick_by_direct_absorption_percent": 0.0}, "ground_state": {"method": "r²SCAN", "program": "dft", "energy_above_hull_meV_per_atom": 0, "magnetic_order": "none"}, "notes_on_the_results": {"notes": ["Every transition is moved up by 0.89 eV, which makes the least direct gap 5.35 eV, as in HSE06. The band gap in HSE06 is 5.30 eV, and without phonons nothing is absorbed between the two.", "The transition across r²SCAN's least direct gap, at Γ, is forbidden or nearly so: its Kane energy 2|p|²/m is under 0.01 eV. The first transition at that point whose mean Kane energy is 1 eV or more lies 0.91 eV higher.", "Direct absorption that is under 1 per μm, but can still matter in a thick piece, begins at the least direct gap of 5.35 eV.", "Some polarisation reaches 1 per μm at 5.74 eV, and at 6.09 eV all of them do, a spread of 0.34 eV. By axis, it is first reached at 6.04 eV along a, 5.74 eV along b and 6.09 eV along c. In between, the strongest absorption falls back to 0.98 per μm, at 6.03 eV.", "Up to 12 eV, the mean ε₂, smoothed, has a peak of 5.8 at 9.2 eV.", "The onsets share the error of HSE06's gap. In our tests on crystals other than halides to which it gave 4 to 6 eV, HSE06 missed 14 measured band gaps by 0.4 eV on average, nearly always too narrow, and 28 edges of absorption by as much, either way."]}, "run_times": {"this_property": ["HSE06 single point with band energies (46 atoms, 16 k-points, bands at 4 k-points): 55 s on 16 vCPUs (AMD EPYC).", "r²SCAN single point with independent-particle optics (46 atoms, 36 k-points, 116 empty bands): 21 min on 4 vCPUs (AMD EPYC).", "r²SCAN single point with independent-particle optics (46 atoms, 36 k-points, 1 k-point for the optics, 72 empty bands): 20 s on 16 vCPUs (AMD EPYC).", "Together these used 1.7 vCPU-hours."]}}